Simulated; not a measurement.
{"formula": "PdB2O4", "space_group": "I-42d", "property": "infrared spectrum", "method": {"name": "r²SCAN, from the harmonic vibrations at Γ and the Born charges", "program": "dft", "known_error": "In our tests of r²SCAN on 200 measured infrared and Raman lines of 41 crystals, half of the frequencies were within 1.6% and nine in ten within 7%, soft ones worst, but no intensity was compared with a measurement."}, "notes": ["By symmetry, the optical modes are 13A1 + 14B1, seen in Raman spectra alone; 17B2 + 31E, seen in both Raman and infrared spectra; and 17A2, seen in neither.", "Only a few kinds of bond are examined in naming a mode's motion, so it may also stretch others.", "The lines are at their harmonic, transverse frequencies. Stability away from Γ wasn't calculated. Intensities are areas, averaged over directions and for a mole of the formula as it's written. A relative one has the largest as 100, and is null where symmetry forbids the line. Brackets give the direction of the field that is absorbed. Only the main shares of the kinetic energy are given.", "The remaining notes are on the crystal's structure and ground state.", "In our tests on compounds of Rh, Ir, Pd, Pt or Au with oxygen or a halogen, the gap in r²SCAN was typically 30 to 50% narrower than HSE06's, which may itself be too wide."], "values": {"infrared_active_lines": 48, "strongest_line_cm-1": 973, "its_intensity_km_per_mol": 1117, "total_intensity_km_per_mol": 6370, "highest_polar_longitudinal_frequency_cm-1": 1181, "lines": [{"frequency_cm-1": 106, "symmetry": "B2 (∥ c)", "relative_intensity": 0, "raman_active": true, "kinetic_energy": "Pd 79%, O 17%"}, {"frequency_cm-1": 132, "symmetry": "A2", "relative_intensity": null, "raman_active": false, "kinetic_energy": "Pd 91%"}, {"frequency_cm-1": 142, "symmetry": "B1", "relative_intensity": null, "raman_active": true, "kinetic_energy": "Pd 99%"}, {"frequency_cm-1": 143, "symmetry": "E (⊥ c)", "relative_intensity": 0, "raman_active": true, "kinetic_energy": "Pd 88%"}, {"frequency_cm-1": 147, "symmetry": "B2 (∥ c)", "relative_intensity": 0, "raman_active": true, "kinetic_energy": "Pd 91%"}, {"frequency_cm-1": 180, "symmetry": "E (⊥ c)", "relative_intensity": 0, "raman_active": true, "kinetic_energy": "Pd 78%, O 18%"}, {"frequency_cm-1": 197, "symmetry": "A2", "relative_intensity": null, "raman_active": false, "kinetic_energy": "Pd 85%"}, {"frequency_cm-1": 201, "symmetry": "E (⊥ c)", "relative_intensity": 0, "raman_active": true, "kinetic_energy": "Pd 87%"}, {"frequency_cm-1": 203, "symmetry": "E (⊥ c)", "relative_intensity": 0, "raman_active": true, "kinetic_energy": "Pd 86%"}, {"frequency_cm-1": 208, "symmetry": "A2", "relative_intensity": null, "raman_active": false, "kinetic_energy": "O 83%"}, {"frequency_cm-1": 220, "symmetry": "A1", "relative_intensity": null, "raman_active": true, "kinetic_energy": "Pd 85%"}, {"frequency_cm-1": 235, "symmetry": "B1", "relative_intensity": null, "raman_active": true, "kinetic_energy": "Pd 88%"}, {"frequency_cm-1": 247, "symmetry": "B2 (∥ c)", "relative_intensity": 0, "raman_active": true, "kinetic_energy": "O 63%, Pd 23%"}, {"frequency_cm-1": 271, "symmetry": "A2", "relative_intensity": null, "raman_active": false, "kinetic_energy": "O 87%"}, {"frequency_cm-1": 274, "symmetry": "E (⊥ c)", "relative_intensity": 0, "raman_active": true, "kinetic_energy": "O 79%"}, {"frequency_cm-1": 276, "symmetry": "B2 (∥ c)", "relative_intensity": 0, "raman_active": true, "kinetic_energy": "O 90%"}, {"frequency_cm-1": 297, "symmetry": "B2 (∥ c)", "relative_intensity": 0, "raman_active": true, "kinetic_energy": "O 79%"}, {"frequency_cm-1": 298, "symmetry": "E (⊥ c)", "relative_intensity": 1, "raman_active": true, "kinetic_energy": "O 70%, Pd 16%"}, {"frequency_cm-1": 327, "symmetry": "E (⊥ c)", "relative_intensity": 3, "raman_active": true, "kinetic_energy": "O 71%, Pd 20%"}, {"frequency_cm-1": 329, "symmetry": "A2", "relative_intensity": null, "raman_active": false, "kinetic_energy": "O 82%, B 16%"}, {"frequency_cm-1": 346, "symmetry": "A1", "relative_intensity": null, "raman_active": true, "kinetic_energy": "O 72%, B 22%"}, {"frequency_cm-1": 350, "symmetry": "B2 (∥ c)", "relative_intensity": 3, "raman_active": true, "kinetic_energy": "O 61%, Pd 24%, B 16%"}, {"frequency_cm-1": 358, "symmetry": "E (⊥ c)", "relative_intensity": 0, "raman_active": true, "kinetic_energy": "O 83%"}, {"frequency_cm-1": 365, "symmetry": "B1", "relative_intensity": null, "raman_active": true, "kinetic_energy": "O 81%"}, {"frequency_cm-1": 376, "symmetry": "A2", "relative_intensity": null, "raman_active": false, "kinetic_energy": "O 87%"}, {"frequency_cm-1": 390, "symmetry": "B1", "relative_intensity": null, "raman_active": true, "kinetic_energy": "O 96%"}, {"frequency_cm-1": 395, "symmetry": "A1", "relative_intensity": null, "raman_active": true, "kinetic_energy": "O 91%"}, {"frequency_cm-1": 399, "symmetry": "E (⊥ c)", "relative_intensity": 2, "raman_active": true, "kinetic_energy": "O 81%"}, {"frequency_cm-1": 425, "symmetry": "B2 (∥ c)", "relative_intensity": 1, "raman_active": true, "kinetic_energy": "O 85%"}, {"frequency_cm-1": 429, "symmetry": "E (⊥ c)", "relative_intensity": 1, "raman_active": true, "kinetic_energy": "O 85%"}, {"frequency_cm-1": 432, "symmetry": "E (⊥ c)", "relative_intensity": 0, "raman_active": true, "kinetic_energy": "O 77%, B 18%"}, {"frequency_cm-1": 484, "symmetry": "A1", "relative_intensity": null, "raman_active": true, "kinetic_energy": "O 88%"}, {"frequency_cm-1": 485, "symmetry": "B2 (∥ c)", "relative_intensity": 0, "raman_active": true, "kinetic_energy": "O 88%"}, {"frequency_cm-1": 488, "symmetry": "E (⊥ c)", "relative_intensity": 0, "raman_active": true, "kinetic_energy": "O 74%, B 17%"}, {"frequency_cm-1": 499, "symmetry": "E (⊥ c)", "relative_intensity": 0, "raman_active": true, "kinetic_energy": "O 82%"}, {"frequency_cm-1": 507, "symmetry": "A2", "relative_intensity": null, "raman_active": false, "kinetic_energy": "O 67%, B 33%"}, {"frequency_cm-1": 531, "symmetry": "A2", "relative_intensity": null, "raman_active": false, "kinetic_energy": "O 91%"}, {"frequency_cm-1": 546, "symmetry": "B1", "relative_intensity": null, "raman_active": true, "kinetic_energy": "O 71%, B 27%"}, {"frequency_cm-1": 550, "symmetry": "A2", "relative_intensity": null, "raman_active": false, "kinetic_energy": "O 57%, B 43%"}, {"frequency_cm-1": 555, "symmetry": "E (⊥ c)", "relative_intensity": 0, "raman_active": true, "kinetic_energy": "O 71%, B 28%"}, {"frequency_cm-1": 573, "symmetry": "E (⊥ c)", "relative_intensity": 2, "raman_active": true, "kinetic_energy": "O 67%, B 32%"}, {"frequency_cm-1": 577, "symmetry": "B2 (∥ c)", "relative_intensity": 0, "raman_active": true, "kinetic_energy": "O 61%, B 38%"}, {"frequency_cm-1": 591, "symmetry": "B1", "relative_intensity": null, "raman_active": true, "kinetic_energy": "O 79%, B 20%"}, {"frequency_cm-1": 605, "symmetry": "A1", "relative_intensity": null, "raman_active": true, "kinetic_energy": "O 78%, B 18%"}, {"frequency_cm-1": 615, "symmetry": "A2", "relative_intensity": null, "raman_active": false, "kinetic_energy": "O 74%, B 22%"}, {"frequency_cm-1": 620, "symmetry": "A2", "relative_intensity": null, "raman_active": false, "kinetic_energy": "O 58%, B 41%"}, {"frequency_cm-1": 631, "symmetry": "E (⊥ c)", "relative_intensity": 4, "raman_active": true, "kinetic_energy": "O 76%, B 21%"}, {"frequency_cm-1": 640, "symmetry": "B1", "relative_intensity": null, "raman_active": true, "kinetic_energy": "O 88%"}, {"frequency_cm-1": 680, "symmetry": "E (⊥ c)", "relative_intensity": 0, "raman_active": true, "kinetic_energy": "O 78%, B 19%"}, {"frequency_cm-1": 692, "symmetry": "B2 (∥ c)", "relative_intensity": 8, "raman_active": true, "kinetic_energy": "O 54%, B 45%"}, {"frequency_cm-1": 710, "symmetry": "A1", "relative_intensity": null, "raman_active": true, "kinetic_energy": "O 83%, B 15%"}, {"frequency_cm-1": 714, "symmetry": "B1", "relative_intensity": null, "raman_active": true, "kinetic_energy": "O 86%"}, {"frequency_cm-1": 728, "symmetry": "E (⊥ c)", "relative_intensity": 4, "raman_active": true, "kinetic_energy": "O 78%, B 21%"}, {"frequency_cm-1": 733, "symmetry": "B2 (∥ c)", "relative_intensity": 0, "raman_active": true, "kinetic_energy": "O 71%, B 29%"}, {"frequency_cm-1": 742, "symmetry": "A1", "relative_intensity": null, "raman_active": true, "kinetic_energy": "O 91%"}, {"frequency_cm-1": 771, "symmetry": "E (⊥ c)", "relative_intensity": 0, "raman_active": true, "kinetic_energy": "O 73%, B 26%"}, {"frequency_cm-1": 780, "symmetry": "A1", "relative_intensity": null, "raman_active": true, "kinetic_energy": "O 90%"}, {"frequency_cm-1": 807, "symmetry": "E (⊥ c)", "relative_intensity": 0, "raman_active": true, "kinetic_energy": "O 87%"}, {"frequency_cm-1": 809, "symmetry": "B1", "relative_intensity": null, "raman_active": true, "kinetic_energy": "O 82%, B 16%"}, {"frequency_cm-1": 852, "symmetry": "B1", "relative_intensity": null, "raman_active": true, "kinetic_energy": "O 80%, B 19%"}, {"frequency_cm-1": 859, "symmetry": "B2 (∥ c)", "relative_intensity": 11, "raman_active": true, "kinetic_energy": "O 64%, B 36%", "motion": "stretches B–O"}, {"frequency_cm-1": 864, "symmetry": "E (⊥ c)", "relative_intensity": 33, "raman_active": true, "kinetic_energy": "O 53%, B 47%", "motion": "stretches B–O"}, {"frequency_cm-1": 870, "symmetry": "A2", "relative_intensity": null, "raman_active": false, "kinetic_energy": "O 53%, B 47%", "motion": "stretches B–O"}, {"frequency_cm-1": 875, "symmetry": "E (⊥ c)", "relative_intensity": 28, "raman_active": true, "kinetic_energy": "O 64%, B 35%", "motion": "stretches B–O"}, {"frequency_cm-1": 878, "symmetry": "B2 (∥ c)", "relative_intensity": 0, "raman_active": true, "kinetic_energy": "O 52%, B 48%", "motion": "stretches B–O"}, {"frequency_cm-1": 892, "symmetry": "A1", "relative_intensity": null, "raman_active": true, "kinetic_energy": "O 55%, B 44%", "motion": "stretches B–O"}, {"frequency_cm-1": 895, "symmetry": "A2", "relative_intensity": null, "raman_active": false, "kinetic_energy": "O 66%, B 34%", "motion": "stretches B–O"}, {"frequency_cm-1": 902, "symmetry": "E (⊥ c)", "relative_intensity": 49, "raman_active": true, "kinetic_energy": "O 62%, B 38%", "motion": "stretches B–O"}, {"frequency_cm-1": 906, "symmetry": "E (⊥ c)", "relative_intensity": 26, "raman_active": true, "kinetic_energy": "O 63%, B 36%", "motion": "stretches B–O"}, {"frequency_cm-1": 909, "symmetry": "A1", "relative_intensity": null, "raman_active": true, "kinetic_energy": "O 79%, B 21%", "motion": "stretches B–O"}, {"frequency_cm-1": 910, "symmetry": "B2 (∥ c)", "relative_intensity": 16, "raman_active": true, "kinetic_energy": "B 50%, O 49%", "motion": "stretches B–O"}, {"frequency_cm-1": 923, "symmetry": "A2", "relative_intensity": null, "raman_active": false, "kinetic_energy": "O 73%, B 27%", "motion": "stretches B–O"}, {"frequency_cm-1": 927, "symmetry": "E (⊥ c)", "relative_intensity": 55, "raman_active": true, "kinetic_energy": "O 50%, B 50%", "motion": "stretches B–O"}, {"frequency_cm-1": 957, "symmetry": "E (⊥ c)", "relative_intensity": 64, "raman_active": true, "kinetic_energy": "B 86%", "motion": "stretches B–O"}, {"frequency_cm-1": 964, "symmetry": "B2 (∥ c)", "relative_intensity": 39, "raman_active": true, "kinetic_energy": "B 77%, O 22%", "motion": "stretches B–O"}, {"frequency_cm-1": 973, "symmetry": "B2 (∥ c)", "relative_intensity": 100, "raman_active": true, "kinetic_energy": "B 56%, O 44%", "motion": "stretches B–O"}, {"frequency_cm-1": 974, "symmetry": "E (⊥ c)", "relative_intensity": 3, "raman_active": true, "kinetic_energy": "B 65%, O 34%", "motion": "stretches B–O"}, {"frequency_cm-1": 975, "symmetry": "A2", "relative_intensity": null, "raman_active": false, "kinetic_energy": "B 56%, O 44%", "motion": "stretches B–O"}, {"frequency_cm-1": 994, "symmetry": "A1", "relative_intensity": null, "raman_active": true, "kinetic_energy": "B 83%, O 17%", "motion": "stretches B–O"}, {"frequency_cm-1": 1000, "symmetry": "E (⊥ c)", "relative_intensity": 46, "raman_active": true, "kinetic_energy": "B 69%, O 30%", "motion": "stretches B–O"}, {"frequency_cm-1": 1001, "symmetry": "B1", "relative_intensity": null, "raman_active": true, "kinetic_energy": "B 71%, O 29%", "motion": "stretches B–O"}, {"frequency_cm-1": 1013, "symmetry": "A2", "relative_intensity": null, "raman_active": false, "kinetic_energy": "B 79%, O 21%", "motion": "stretches B–O"}, {"frequency_cm-1": 1020, "symmetry": "B1", "relative_intensity": null, "raman_active": true, "kinetic_energy": "B 56%, O 43%", "motion": "stretches B–O"}, {"frequency_cm-1": 1042, "symmetry": "B1", "relative_intensity": null, "raman_active": true, "kinetic_energy": "B 68%, O 32%", "motion": "stretches B–O"}, {"frequency_cm-1": 1052, "symmetry": "E (⊥ c)", "relative_intensity": 5, "raman_active": true, "kinetic_energy": "B 58%, O 42%", "motion": "stretches B–O"}, {"frequency_cm-1": 1061, "symmetry": "B2 (∥ c)", "relative_intensity": 0, "raman_active": true, "kinetic_energy": "O 58%, B 42%", "motion": "stretches B–O"}, {"frequency_cm-1": 1077, "symmetry": "A1", "relative_intensity": null, "raman_active": true, "kinetic_energy": "B 80%, O 20%", "motion": "stretches B–O"}, {"frequency_cm-1": 1104, "symmetry": "A1", "relative_intensity": null, "raman_active": true, "kinetic_energy": "B 76%, O 24%", "motion": "stretches B–O"}, {"frequency_cm-1": 1106, "symmetry": "E (⊥ c)", "relative_intensity": 57, "raman_active": true, "kinetic_energy": "B 60%, O 40%", "motion": "stretches B–O"}, {"frequency_cm-1": 1133, "symmetry": "A2", "relative_intensity": null, "raman_active": false, "kinetic_energy": "B 62%, O 38%", "motion": "stretches B–O"}, {"frequency_cm-1": 1139, "symmetry": "E (⊥ c)", "relative_intensity": 2, "raman_active": true, "kinetic_energy": "B 69%, O 31%", "motion": "stretches B–O"}, {"frequency_cm-1": 1176, "symmetry": "B1", "relative_intensity": null, "raman_active": true, "kinetic_energy": "B 78%, O 22%", "motion": "stretches B–O"}]}, "structure": {"cell": {"a": 11.685, "c": 5.709}, "sites": [["Pd", "4a", 0, 0, 0], ["Pd", "8d", 0.4196, 0.25, 0.125], ["B", "8d", 0.9992, 0.25, 0.125], ["B", "16e", 0.1483, 0.6846, 0.4465], ["O", "8d", 0.2487, 0.25, 0.125], ["O", "8d", 0.5893, 0.25, 0.125], ["O", "16e", 0.0698, 0.6625, 0.248], ["O", "16e", 0.0736, 0.1872, 0.2913]], "relaxed_in": "r²SCAN", "starting_structure": "a measured one from the Crystallography Open Database"}, "ground_state": {"method": "r²SCAN", "program": "dft", "energy_above_hull_meV_per_atom": 0, "magnetic_order": "none"}, "notes_on_the_results": {"notes": ["The Born charges, as means over directions and each element's atoms, are 1.81 for Pd, 2.58 for B and −1.74 for O. A line's dipole needn't follow from the mean Born charges, since their principal values run from 0.50 to 2.52 for Pd and from −2.47 to −0.69 for O."]}, "run_times": {"this_property": ["r²SCAN DFPT Γ-point phonons, permittivity and Born charges with their ground state (42 atoms, 81 k-points, further k-points of its own for the field's response): 5.7 min on 16 vCPUs (AMD EPYC)."]}}